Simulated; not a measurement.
{"material": "amorphous Tm₀.₈Ta₀.₂O₁.₇ on monolayer MoS₂", "family": "amorphous insulators on monolayer channels", "design": {"channel": "MoS2", "host": "Tm", "guest": "Ta", "share": 0.2, "nitrogen": 0}, "what": "one periodic stack of amorphous Tm₀.₈Ta₀.₂O₁.₇ and monolayer MoS₂, with two interfaces", "formula": "Mo12Ta8Tm32H8O72S24", "method": "A stack is periodic, with one perfect trigonal prismatic sheet of 12 formula units between the two faces of a film of the insulator. The film was melted and quenched alone by the learned potential PET-MAD, with every mass set to 25 u, and four hydrogens on each face, which extra anions balance (two H₂O in an oxide). Restraints kept it within 21 Å, the anions apart, and each hydrogen on an anion near its face. That potential, with D3's dispersion, laid the sheet on the film and set the stack's height. Then r²SCAN+rVV10 relaxed its atoms for up to about eight steps at Γ, and r²SCAN at one other k-point lined up the sheet and the film's middle by the potentials at their atoms. The insulator's edges are medians over 6 cells of the glass alone, which PET-MAD quenched and r²SCAN relaxed. They are from PBE0 with 1/ε∞ of exact exchange, in one snapshot of PET-MAD's zero-point and 300 K vibrations. The sheet is cut from the 2H crystal, as r²SCAN+rVV10 relaxes that. Its edges are the free sheet's in HSE06, each moved as spin–orbit coupling moves r²SCAN's. The code is our DFT code, but for the crystal, the spin–orbit shifts and the glass's ε∞, which are VASP's.", "check_against_measurements": {"summary": "This method failed its check, against 20 barriers for holes by photoemission on MoS₂ and WS₂ of one or more layers. A change of insulator was 1.31 eV off (root mean square), where 0.5 was allowed and predicting no change gives 1.28. The values were 1.0 eV off, and the worst, one each of TiO₂ and ZnO, 2.5 eV. Three changes of channel on silica were 0.95 eV off, against 0.57. Six conduction edges by internal photoemission were from 0.4 eV too low to 1.4 eV too high. These figures are from before hydrogen was tethered to the anions in the melt. The channel's gap, which the barrier for electrons subtracts, is unchecked, as are the density, the permittivity and the bonds.", "properties": {}}, "known_limit": "Where our DFT code holds a lanthanide's 4f shell in the core, it uses pslibrary's PAW files with an added f projector. That projector was set by agreement with VASP, so a repeat in VASP isn't wholly independent.", "caveats": ["The barriers rest on the dipoles of the film's faces, which the potential and the assumed amount of hydrogen set, and the standard errors leave that out. The potential feels no long-range field, and nothing keeps a film unpolarised. So a stack's barriers are for the film's middle, between faces whose own can differ by 2 eV. An insulator that is grown on a sheet may meet it quite differently, and its screening of the sheet's gap isn't included.", "A stack has a gap if r²SCAN gives it over 0.3 eV at its one k-point. The others are averaged in, and the mean is unsound if they are the majority.", "The learned potential treated Tm as Lu. DFT has Tm with its 4f shell in the core, so the edges leave out any 4f levels.", "By our own rule, a cell is partly crystallised if its cations' strongest Bragg peak is over half a perfect crystal's. Glassy ones have 0.15 to 0.4 of it, and some lie between.", "The hybrid's gaps of these glasses can miss those of real films by about 2 eV either way. Silica's is 9.9 eV against a measured 8.9 (Afanas'ev and Stesmans, 2000).", "The quick quench leaves defects in some films, such as molecules of water, or silicon with under four anions."], "this_stack": {"electron_barrier_ev": 2.942, "hole_barrier_ev": 0.817, "r2scan_gap_at_one_k_point_ev": 1.915}, "mean_of_all_stacks": {"electron_barrier_ev": 3.018, "hole_barrier_ev": 0.741, "percent_with_a_gap": 100.0}, "partly_crystallised": false, "strongest_bragg_peak_of_the_cations": 0.292, "closest_pair_across_without_hydrogen": {"atoms": "S–O", "angstrom": 2.76}, "hydrogens_on_no_anion": 0, "oxygens_with_two_or_more_hydrogens": 0, "quench_ps": 15.0, "structure_from_learned_potential": {"lattice_angstrom": [[11.0, 0.0, 0.0], [-5.5, 9.526, 0.0], [0.0, 0.0, 24.218]], "sites_fractional": [["Mo", 0.1459, 0.6457, 0.0569], ["S", 0.8108, 0.3095, 0.9932], ["S", 0.81, 0.3107, 0.1217], ["Mo", 0.3121, 0.979, 0.0572], ["S", 0.9781, 0.6438, 0.9933], ["S", 0.9774, 0.6415, 0.1208], ["Mo", 0.1457, 0.1437, 0.0578], ["S", 0.8125, 0.8114, 0.9937], ["S", 0.8138, 0.8117, 0.1223], ["Mo", 0.3125, 0.4764, 0.0583], ["S", 0.9785, 0.1434, 0.9937], ["S", 0.9792, 0.1438, 0.122], ["Mo", 0.479, 0.8115, 0.0584], ["S", 0.1443, 0.4764, 0.9944], ["S", 0.1443, 0.4782, 0.1204], ["Mo", 0.4786, 0.3103, 0.0581], ["S", 0.1455, 0.9779, 0.9933], ["S", 0.1458, 0.9775, 0.1219], ["Mo", 0.6474, 0.6439, 0.0583], ["S", 0.3124, 0.3108, 0.9939], ["S", 0.312, 0.3101, 0.1223], ["Mo", 0.8124, 0.9777, 0.0581], ["S", 0.4793, 0.6441, 0.9942], ["S", 0.4808, 0.6436, 0.1218], ["Mo", 0.6446, 0.1439, 0.0579], ["S", 0.3136, 0.812, 0.9932], ["S", 0.3111, 0.8135, 0.1211], ["Mo", 0.8104, 0.4753, 0.0571], ["S", 0.4792, 0.1451, 0.9935], ["S", 0.4782, 0.144, 0.1222], ["Mo", 0.9794, 0.8116, 0.0577], ["S", 0.6447, 0.4771, 0.9936], ["S", 0.6465, 0.4768, 0.1221], ["Mo", 0.9761, 0.3087, 0.0577], ["S", 0.6454, 0.977, 0.9941], ["S", 0.6458, 0.9782, 0.1224], ["O", 0.6208, 0.5996, 0.6959], ["Tm", 0.0225, 0.3535, 0.5781], ["Tm", 0.7302, 0.2758, 0.4535], ["Tm", 0.7481, 0.0798, 0.5546], ["Tm", 0.3841, 0.6139, 0.5663], ["Tm", 0.094, 0.5792, 0.2321], ["O", 0.1481, 0.0548, 0.3664], ["O", 0.9071, 0.2872, 0.5], ["O", 0.9619, 0.1398, 0.5837], ["Tm", 0.3316, 0.1214, 0.4224], ["O", 0.9906, 0.7254, 0.356], ["O", 0.0812, 0.461, 0.4146], ["O", 0.798, 0.4102, 0.7167], ["Ta", 0.6131, 0.5809, 0.7732], ["Tm", 0.6908, 0.8054, 0.6571], ["O", 0.4662, 0.3026, 0.6871], ["O", 0.7723, 0.2905, 0.3668], ["O", 0.6909, 0.1521, 0.8018], ["O", 0.8697, 0.5105, 0.4462], ["Tm", 0.8311, 0.6786, 0.281], ["Tm", 0.642, 0.9371, 0.7755], ["O", 0.3504, 0.432, 0.2618], ["Ta", 0.9343, 0.013, 0.3597], ["O", 0.5301, 0.0314, 0.716], ["O", 0.0304, 0.4319, 0.658], ["O", 0.9836, 0.6529, 0.674], ["O", 0.0343, 0.7369, 0.2424], ["Tm", 0.9803, 0.6028, 0.7557], ["O", 0.3354, 0.9937, 0.4924], ["O", 0.315, 0.4274, 0.399], ["Ta", 0.297, 0.9129, 0.7763], ["Ta", 0.4162, 0.894, 0.4597], ["O", 0.4644, 0.7082, 0.3108], ["O", 0.2213, 0.1727, 0.4881], ["O", 0.9407, 0.906, 0.2982], ["O", 0.345, 0.4526, 0.6295], ["O", 0.4329, 0.2763, 0.3529], ["Tm", 0.343, 0.1277, 0.558], ["Tm", 0.3426, 0.6221, 0.8152], ["O", 0.6271, 0.0467, 0.478], ["O", 0.3723, 0.1061, 0.7802], ["O", 0.7803, 0.9061, 0.5297], ["O", 0.3175, 0.6599, 0.2152], ["Tm", 0.7849, 0.6846, 0.5561], ["O", 0.2367, 0.7323, 0.4419], ["O", 0.1509, 0.2665, 0.7023], ["O", 0.1395, 0.5675, 0.3142], ["O", 0.8291, 0.9567, 0.719], ["O", 0.2758, 0.5047, 0.8823], ["O", 0.8907, 0.8365, 0.6197], ["O", 0.1932, 0.4701, 0.5211], ["Ta", 0.4537, 0.6177, 0.2452], ["Tm", 0.6345, 0.3335, 0.318], ["Tm", 0.2996, 0.2591, 0.7561], ["O", 0.1261, 0.1209, 0.8124], ["O", 0.5775, 0.7106, 0.811], ["Tm", 0.0103, 0.0078, 0.5229], ["O", 0.2621, 0.8359, 0.7056], ["O", 0.7245, 0.5057, 0.6135], ["O", 0.694, 0.5336, 0.3583], ["O", 0.586, 0.6424, 0.5912], ["O", 0.6534, 0.6301, 0.4718], ["Tm", 0.2876, 0.6072, 0.3777], ["O", 0.8211, 0.965, 0.831], ["Tm", 0.9601, 0.9134, 0.7813], ["Tm", 0.226, 0.4921, 0.6962], ["O", 0.5398, 0.2877, 0.4532], ["Tm", 0.8566, 0.6956, 0.4247], ["O", 0.9647, 0.0837, 0.4378], ["Tm", 0.0613, 0.5666, 0.488], ["Tm", 0.8627, 0.2307, 0.2978], ["O", 0.4086, 0.8528, 0.8124], ["O", 0.2389, 0.1086, 0.2569], ["Tm", 0.5958, 0.2419, 0.7469], ["Tm", 0.5239, 0.4538, 0.4174], ["O", 0.5557, 0.3963, 0.7935], ["Tm", 0.2489, 0.2603, 0.3163], ["O", 0.8394, 0.4679, 0.2806], ["Tm", 0.1216, 0.8618, 0.6447], ["O", 0.6299, 0.1464, 0.2746], ["O", 0.034, 0.2148, 0.3347], ["O", 0.7687, 0.0239, 0.331], ["O", 0.979, 0.5434, 0.5698], ["O", 0.6425, 0.6564, 0.2394], ["Tm", 0.0178, 0.0781, 0.6616], ["Ta", 0.865, 0.4594, 0.6393], ["O", 0.4376, 0.0073, 0.3917], ["O", 0.7959, 0.8398, 0.3946], ["Ta", 0.5143, 0.4441, 0.6324], ["O", 0.1587, 0.5726, 0.7662], ["Tm", 0.5358, 0.9348, 0.3311], ["Tm", 0.1469, 0.9015, 0.2994], ["O", 0.1482, 0.0425, 0.5955], ["O", 0.3416, 0.8837, 0.2864], ["O", 0.3219, 0.6944, 0.6312], ["O", 0.9627, 0.7969, 0.4993], ["O", 0.1029, 0.975, 0.7108], ["O", 0.9885, 0.343, 0.2281], ["O", 0.3761, 0.4839, 0.7606], ["Tm", 0.9565, 0.5179, 0.3603], ["Tm", 0.118, 0.3047, 0.4506], ["O", 0.4634, 0.7857, 0.51], ["Tm", 0.6589, 0.8284, 0.4596], ["O", 0.6105, 0.9373, 0.6159], ["O", 0.1102, 0.8176, 0.8007], ["O", 0.8141, 0.6729, 0.7819], ["O", 0.4776, 0.3404, 0.569], ["O", 0.5192, 0.793, 0.7087], ["O", 0.3589, 0.9732, 0.6131], ["O", 0.791, 0.2761, 0.6045], ["Ta", 0.4449, 0.8892, 0.658], ["O", 0.4925, 0.8074, 0.4042], ["H", 0.0199, 0.3018, 0.2005], ["H", 0.5915, 0.1231, 0.2378], ["H", 0.2532, 0.1206, 0.2177], ["H", 0.3345, 0.821, 0.2565], ["H", 0.7545, 0.1922, 0.8322], ["H", 0.082, 0.156, 0.8369], ["H", 0.7934, 0.9286, 0.8677], ["H", 0.2325, 0.4366, 0.9106]]}, "structure_after_r2scan": {"lattice_angstrom": [[11.0, 0.0, 0.0], [-5.5, 9.526, 0.0], [0.0, 0.0, 24.218]], "sites_fractional": [["Mo", 0.1395, 0.6287, 0.053], ["S", 0.8052, 0.2938, 0.9893], ["S", 0.8044, 0.2936, 0.1187], ["Mo", 0.3053, 0.9619, 0.0525], ["S", 0.9713, 0.6276, 0.9892], ["S", 0.9724, 0.6267, 0.1181], ["Mo", 0.1386, 0.1278, 0.0538], ["S", 0.8054, 0.7946, 0.9897], ["S", 0.8071, 0.7949, 0.1191], ["Mo", 0.3056, 0.4616, 0.0541], ["S", 0.9713, 0.1275, 0.9896], ["S", 0.9725, 0.1277, 0.1188], ["Mo", 0.4717, 0.7944, 0.0543], ["S", 0.1376, 0.4599, 0.9898], ["S", 0.1388, 0.4628, 0.1175], ["Mo", 0.4724, 0.295, 0.0537], ["S", 0.1374, 0.9612, 0.9887], ["S", 0.1397, 0.9614, 0.1181], ["Mo", 0.6401, 0.6281, 0.0546], ["S", 0.3053, 0.2951, 0.9894], ["S", 0.3053, 0.294, 0.1184], ["Mo", 0.8055, 0.9606, 0.0545], ["S", 0.4731, 0.6279, 0.9901], ["S", 0.4733, 0.6276, 0.1187], ["Mo", 0.6384, 0.1275, 0.0539], ["S", 0.3066, 0.7945, 0.9883], ["S", 0.3047, 0.7975, 0.1171], ["Mo", 0.805, 0.4601, 0.0538], ["S", 0.4734, 0.1293, 0.9888], ["S", 0.471, 0.1273, 0.1181], ["Mo", 0.9725, 0.7948, 0.054], ["S", 0.6392, 0.4619, 0.9895], ["S", 0.639, 0.4603, 0.1189], ["Mo", 0.9712, 0.2942, 0.0543], ["S", 0.6389, 0.9605, 0.9898], ["S", 0.6383, 0.9611, 0.1189], ["O", 0.6195, 0.6021, 0.6986], ["Tm", 0.0277, 0.3578, 0.5798], ["Tm", 0.7341, 0.2851, 0.455], ["Tm", 0.7428, 0.0789, 0.5576], ["Tm", 0.3893, 0.6207, 0.5655], ["Tm", 0.0783, 0.576, 0.2358], ["O", 0.1488, 0.0637, 0.3676], ["O", 0.9182, 0.2953, 0.4987], ["O", 0.9551, 0.1407, 0.587], ["Tm", 0.3365, 0.1298, 0.4243], ["O", 0.9986, 0.7409, 0.357], ["O", 0.0839, 0.468, 0.4135], ["O", 0.7974, 0.4117, 0.7178], ["Ta", 0.6123, 0.5837, 0.7758], ["Tm", 0.689, 0.8083, 0.6595], ["O", 0.4657, 0.3058, 0.6893], ["O", 0.7686, 0.2919, 0.3685], ["O", 0.6941, 0.1564, 0.8029], ["O", 0.8749, 0.52, 0.4466], ["Tm", 0.8264, 0.7126, 0.2885], ["Tm", 0.642, 0.9389, 0.7783], ["O", 0.3495, 0.4355, 0.2606], ["Ta", 0.9362, 0.02, 0.3587], ["O", 0.5166, 0.0282, 0.7209], ["O", 0.0301, 0.435, 0.6602], ["O", 0.9808, 0.6547, 0.6755], ["O", 0.017, 0.7355, 0.2461], ["Tm", 0.9826, 0.6054, 0.7573], ["O", 0.351, 0.0071, 0.4943], ["O", 0.3177, 0.4301, 0.3976], ["Ta", 0.3002, 0.9179, 0.7779], ["Ta", 0.4242, 0.9005, 0.4609], ["O", 0.4563, 0.7146, 0.3099], ["O", 0.212, 0.1699, 0.4889], ["O", 0.956, 0.9341, 0.2923], ["O", 0.3466, 0.4586, 0.6305], ["O", 0.441, 0.2852, 0.3527], ["Tm", 0.341, 0.131, 0.5609], ["Tm", 0.3449, 0.6271, 0.8184], ["O", 0.6372, 0.0556, 0.4761], ["O", 0.3714, 0.1106, 0.784], ["O", 0.776, 0.9054, 0.5322], ["O", 0.3118, 0.6577, 0.2109], ["Tm", 0.7829, 0.69, 0.557], ["O", 0.2444, 0.7365, 0.4452], ["O", 0.1533, 0.2738, 0.7049], ["O", 0.1506, 0.5948, 0.3155], ["O", 0.8262, 0.9568, 0.7225], ["O", 0.2858, 0.5092, 0.8893], ["O", 0.8911, 0.8425, 0.6211], ["O", 0.1974, 0.4732, 0.5199], ["Ta", 0.4468, 0.6226, 0.2448], ["Tm", 0.6393, 0.335, 0.316], ["Tm", 0.2984, 0.2616, 0.7588], ["O", 0.1233, 0.127, 0.8161], ["O", 0.5786, 0.7151, 0.8144], ["Tm", 0.0077, 0.0105, 0.529], ["O", 0.2557, 0.8324, 0.7079], ["O", 0.7244, 0.5096, 0.6152], ["O", 0.7091, 0.5375, 0.3538], ["O", 0.5871, 0.6461, 0.5937], ["O", 0.6661, 0.6482, 0.4687], ["Tm", 0.2919, 0.6143, 0.38], ["O", 0.8208, 0.9674, 0.8346], ["Tm", 0.9609, 0.9149, 0.7847], ["Tm", 0.2293, 0.4989, 0.6975], ["O", 0.5442, 0.301, 0.4534], ["Tm", 0.8715, 0.7103, 0.4281], ["O", 0.9386, 0.0619, 0.4392], ["Tm", 0.0653, 0.569, 0.4897], ["Tm", 0.8662, 0.2387, 0.2967], ["O", 0.4091, 0.8572, 0.816], ["O", 0.2462, 0.1206, 0.2591], ["Tm", 0.5947, 0.2453, 0.7494], ["Tm", 0.5348, 0.4675, 0.415], ["O", 0.5569, 0.4, 0.7967], ["Tm", 0.2539, 0.2721, 0.3202], ["O", 0.8616, 0.4427, 0.2793], ["Tm", 0.1175, 0.8649, 0.6472], ["O", 0.6301, 0.144, 0.2735], ["O", 0.0361, 0.2271, 0.3423], ["O", 0.7696, 0.03, 0.3323], ["O", 0.9811, 0.5444, 0.5713], ["O", 0.6398, 0.6754, 0.2385], ["Tm", 0.0153, 0.0841, 0.6657], ["Ta", 0.8646, 0.4613, 0.6404], ["O", 0.4316, 0.0079, 0.3906], ["O", 0.797, 0.8285, 0.3813], ["Ta", 0.5152, 0.4476, 0.6344], ["O", 0.1617, 0.5761, 0.7692], ["Tm", 0.5337, 0.942, 0.3302], ["Tm", 0.1518, 0.9089, 0.2991], ["O", 0.1479, 0.0511, 0.5999], ["O", 0.3484, 0.8997, 0.2786], ["O", 0.3209, 0.6965, 0.6311], ["O", 0.9691, 0.805, 0.5034], ["O", 0.1022, 0.9809, 0.7139], ["O", 0.0131, 0.3432, 0.2299], ["O", 0.377, 0.488, 0.7645], ["Tm", 0.9591, 0.5275, 0.3605], ["Tm", 0.1053, 0.3005, 0.4488], ["O", 0.4764, 0.7983, 0.5107], ["Tm", 0.6863, 0.8604, 0.4536], ["O", 0.6085, 0.9416, 0.6205], ["O", 0.1124, 0.8215, 0.8029], ["O", 0.814, 0.6765, 0.7846], ["O", 0.478, 0.3442, 0.5707], ["O", 0.5132, 0.7919, 0.7118], ["O", 0.3543, 0.9734, 0.6153], ["O", 0.7912, 0.2794, 0.6035], ["Ta", 0.4376, 0.8872, 0.6608], ["O", 0.5012, 0.8166, 0.4043], ["H", 0.0791, 0.3202, 0.214], ["H", 0.5742, 0.111, 0.2403], ["H", 0.2624, 0.1384, 0.2202], ["H", 0.3349, 0.8265, 0.2526], ["H", 0.7663, 0.1994, 0.8304], ["H", 0.0696, 0.1596, 0.8363], ["H", 0.785, 0.9167, 0.8686], ["H", 0.2554, 0.4126, 0.8969]]}, "definitions": "The barrier for holes is the channel's valence edge less the insulator's, and that for electrons is the insulator's conduction edge less the channel's. By our own rule, the glass's valence edge passes over one filled level for every 20 anions, which in oxides usually puts it 0.2 to 0.7 eV under the highest, and with nitrogen can put it further. Its conduction edge passes over up to as many empty levels that are spread over fewer than ten atoms.", "run_times": ["r²SCAN and HSE06 on the channel in our DFT code, 2 runs (3 to 12 atoms): 8 to 30 s each on 16 vCPUs (AMD EPYC, Intel Xeon).", "melt, quench and vibrations of the glass with PET-MAD, 6 runs (97 atoms): 732 to 1,465 s each on 4 vCPUs (AMD EPYC, Intel Xeon).", "r²SCAN relaxation of the glass in our DFT code, 6 runs (97 atoms): 130 to 481 s each on 16 vCPUs (AMD EPYC, Intel Xeon).", "levels of the glass in our DFT code, once with HSE06 and twice with dielectric-dependent PBE0, 6 runs (97 atoms): 181 to 296 s each on 16 vCPUs (AMD EPYC).", "melt and quench of the film with PET-MAD, 16 runs (120 atoms): 711 to 1,988 s each on 4 vCPUs (AMD EPYC, Intel Xeon).", "relaxation of the sheet on the film with PET-MAD and D3, 16 runs (156 atoms): 234 to 1,237 s each on 4 vCPUs (AMD EPYC, Intel Xeon).", "r²SCAN+rVV10 relaxation of the stack in our DFT code, 16 runs (156 atoms): 74 to 177 s each on 16 vCPUs (AMD EPYC, Intel Xeon)."]}